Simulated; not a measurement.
{"formula": "Y4SnTe4", "space_group": "C2/m", "property": "lattice thermal conductivity", "of": {"temperature_K": 600}, "method": {"name": "the phonons' Boltzmann equation with three-phonon, four-phonon and isotope scattering but none by electrons, and wave-like tunnelling between branches, on forces from r²SCAN+rVV10", "program": "The DFT code, phono3py 4.13 and FourPhonon 1.3, with our own scripts for the force constants", "known_error": "In our test of r²SCAN near 300 K on 44 crystals that are bonded in three dimensions, it lay typically 13% above single crystals' measured values and 50% above polycrystals', and one in ten was off by a factor of 2. None of those was a metal or a magnet, or held hydrogen."}, "notes": ["The crystal is taken as perfectly ordered, and any mixing of its elements on one kind of site, as in a solid solution, would usually lower the conductivity, and greatly if their masses differ widely.", "The conductivity is a mean over directions, for the perfect lattice as it is at 0 K, whether or not that survives to this temperature.", "The force constants were fitted to the forces in 158 randomly displaced supercells, without the long-range forces of Born charges, which need a gap.", "The strongest bonds set the cubic forces' share, which says little of a loosely held atom.", "The carriers' medians are weighted by the heat that each mode carries, and that of the free path needn't be the product of the other two. These medians follow whichever modes still carry the heat, so more scattering can raise them.", "Branches are counted from the lowest at each wavevector.", "The phonons' mesh has 1,050 wavevectors, and a listed mode's share of the heat is that of all its equivalent wavevectors together. The modes nearest Γ also stand for the longer waves that the mesh misses, so their shares, and those of the lowest frequencies, depend on the mesh.", "Tunnelling between branches is in the conductivity, and is left out of the shares of the heat and of the medians.", "An element's sites are numbered in the order in which the structure lists them.", "The heat capacity and the diffusivity too are the vibrations' alone.", "The supercells' electrons are smeared by 0.2 eV, which weakens any anomaly that comes from the Fermi surface.", "Wavevectors q are in the reciprocal axes of the conventional cell.", "The values leave out spin–orbit coupling."], "structure": {"cell": {"a": 14.519, "b": 4.357, "c": 10.672, "beta": 119.86}, "sites": [["Y", "4i", 0.1971, 0, 0.3004], ["Y", "4i", 0.4053, 0, 0.1009], ["Sn", "2a", 0, 0, 0], ["Te", "4i", 0.1977, 0, 0.7987], ["Te", "4i", 0.3981, 0, 0.5966]], "relaxed_in": "r²SCAN+rVV10", "starting_structure": "a guess, made by putting other elements into another crystal's structure, and relaxing or resizing it with learned potentials"}, "values": {"conductivity_W_per_m_K": 2.3, "conductivity_by_axis_W_per_m_K": {"a": 1.7, "b": 3.0, "c": 1.9}, "principal_conductivities_W_per_m_K": [1.7, 2.1, 3.0], "isotopically_pure_conductivity_W_per_m_K": 2.3, "conductivity_in_100_nm_grains_W_per_m_K": 1.7, "conductivity_by_axis_within_one_100_nm_grain_W_per_m_K": {"a": 1.3, "b": 2.2, "c": 1.4}, "frequency_below_which_heat_is_carried_in_100_nm_grains_cm-1": {"50%": 50, "90%": 115}, "percent_of_heat_by_the_lowest_three_branches_in_100_nm_grains": 64, "lattice_thermal_diffusivity_mm2_per_s": 1.8, "isochoric_heat_capacity_MJ_per_m3_K": 1.26, "heat_carriers": {"median_free_path_nm": 22, "median_speed_km_per_s": 1.8, "median_lifetime_ps": 11, "percent_of_heat_capacity_that_carries_half_the_heat": 2.1}, "frequency_below_which_heat_is_carried_cm-1": {"50%": 41, "90%": 101}, "percent_of_heat_by_frequency_cm-1": {"0 to 20": 20, "20 to 40": 28, "40 to 60": 27, "60 to 80": 11, "80 to 100": 4, "100 to 120": 4, "120 to 140": 2, "over 140": 4}, "percent_of_heat_by_branch": {"1": 33, "2": 21, "3": 18, "4": 6, "5": 4, "6": 3, "7 to 27": 16}, "modes_that_carry_the_most_heat": [{"branch": 1, "at": "q = (0, 1/15, 0)", "equivalent_wavevectors": 2, "frequency_cm-1": 10, "speed_km_per_s": 2.0, "lifetime_ps": 310, "percent_of_heat": 3.0}, {"branch": 2, "at": "q = (1/5, 1/15, −1/7)", "equivalent_wavevectors": 4, "frequency_cm-1": 14, "speed_km_per_s": 1.9, "lifetime_ps": 160, "percent_of_heat": 2.3}, {"branch": 1, "at": "q = (1/5, 0, −1/7)", "equivalent_wavevectors": 2, "frequency_cm-1": 10, "speed_km_per_s": 2.0, "lifetime_ps": 220, "percent_of_heat": 2.1}, {"branch": 1, "at": "q = (1/5, 1/15, −1/7)", "equivalent_wavevectors": 4, "frequency_cm-1": 14, "speed_km_per_s": 1.9, "lifetime_ps": 130, "percent_of_heat": 1.8}, {"branch": 3, "at": "q = (0, 1/15, 1/7)", "equivalent_wavevectors": 4, "frequency_cm-1": 26, "speed_km_per_s": 3.5, "lifetime_ps": 23, "percent_of_heat": 1.1}, {"branch": 3, "at": "q = (0, 1/15, 0)", "equivalent_wavevectors": 2, "frequency_cm-1": 20, "speed_km_per_s": 3.8, "lifetime_ps": 27, "percent_of_heat": 1.0}, {"branch": 3, "at": "q = (1/5, 0, −1/7)", "equivalent_wavevectors": 2, "frequency_cm-1": 18, "speed_km_per_s": 3.4, "lifetime_ps": 36, "percent_of_heat": 0.9}, {"branch": 1, "at": "q = (1/5, 1/15, 0)", "equivalent_wavevectors": 4, "frequency_cm-1": 15, "speed_km_per_s": 2.1, "lifetime_ps": 49, "percent_of_heat": 0.9}], "heat_capacity_weighted_anharmonic_linewidth_percent_of_frequency": 1.8, "cubic_forces_at_classical_thermal_displacements_percent_of_harmonic": 26, "four_phonon_percent_of_heat_carrying_phonons_scattering": 11, "tunnelling_percent_of_conductivity": 7}, "ground_state": {"method": "r²SCAN+rVV10", "program": "dft", "energy_above_hull_meV_per_atom": 8, "magnetic_order": "none"}, "notes_on_the_results": {"notes": ["The direction of the lowest principal value lies 9° from a.", "In r²SCAN+rVV10 the crystal has no gap, or one of under 0.1 eV. Heat that electrons carry, which is most of a good metal's, is left out, and so is their scattering of phonons. In our test, InAs, InSb and black phosphorus, whose calculated gaps are under 0.1 eV, came within 13% of their measured conductivities. Cu, TiC and θ-TaN came within 15% of the lattice's part in published calculations that have that scattering, but W was 4 times as high. Al was about 2 to 3.5 times as high as published even without it. TiN, HfN, TaC and NbC, which were checked for their high values, were 4 to 9 times as high as published lattice parts.", "The conductivity would be 15% higher without four-phonon scattering, and 1% lower in the relaxation-time approximation.", "Our own correction for the longest sound waves, which phono3py's mesh samples poorly, gives 8% of the conductivity.", "The grains' walls are taken to scatter every phonon. The conductivity in grains includes 0.17 W/(m K) of tunnelling, which was calculated again with the walls' scattering added to the modes' widths. The values by axis within one grain include tunnelling.", "Tunnelling isn't calculated again for the mean values without four-phonon scattering and with one isotope of each element, but is held at 0.16 W/(m K).", "By the fitted force constants, the lowest optical mode at Γ is 58 cm⁻¹, moving the atoms mostly along b, with 70% of its kinetic energy on Te (53% on Te2 and 17% on Te1) and 30% on Y (28% on Y1); and the lowest mode of the waves that double the cell, at q = (0, 0, 1/2), is 29 cm⁻¹, moving the atoms mostly along a, with 45% of its kinetic energy on Te (27% on Te1 and 18% on Te2), 39% on Y (23% on Y2 and 16% on Y1) and 16% on Sn. Under 40 cm⁻¹ the fit can be off by tens of cm⁻¹, and can hide a weak instability. A mode can be low because its atoms are heavy, so these shares needn't show which atom is held most loosely.", "A separate calculation of its harmonic spectrum, by frozen waves, found no imaginary mode at its own wavevectors."]}, "run_times": {"this_property": ["Drawing of randomly displaced supercells: 1 s on 4 vCPUs (AMD EPYC).", "r²SCAN+rVV10 single point, 162 runs: from 17 s (27 atoms, 24 k-points) to 70 s (45 atoms, 40 k-points) on 16 vCPUs, summing to 87 min.", "phono3py and FourPhonon, phonon Boltzmann transport with three-phonon scattering and randomly sampled four-phonon processes, after a fit of force constants to given forces (9 atoms, 1,050 three-phonon q-points): 5.1 min on 16 vCPUs (AMD EPYC).", "Together these used 25 vCPU-hours."]}}